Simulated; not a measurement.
{"material": "amorphous Nd₀.₆B₀.₄O₁.₀₉N₀.₂₇ on GaN", "family": "amorphous insulators on GaN and silicon carbide", "design": {"channel": "GaN", "host": "Nd", "guest": "B", "share": 0.4, "nitrogen": 0.2}, "what": "band alignment of amorphous Nd₀.₆B₀.₄O₁.₀₉N₀.₂₇ on GaN(0001)", "method": "The line-up is the mean of 10 stacks in r²SCAN, and the insulator's edges are the median of 6 vibrating cells in dielectric-dependent PBE0. All were quenched with the learned potential PET-MAD. The channel's edges are HSE06's, with spin–orbit coupling. The code is our DFT code, but for the channel's lattice and spin–orbit shift and the permittivity, which are VASP's. The interfaces are abrupt, with no interlayer. A stack has a gap if r²SCAN gives it over 0.3 eV at its one k-point. The others are averaged in, and the barriers are unsound if they are the majority. The optical permittivity is from r²SCAN in VASP.", "check_against_measurements": {"summary": "Barriers for holes were compared with 18 photoemission values from three groups, mostly of simple oxides on GaN. A change of insulator within one group's values was 0.63 eV off, against 1.03 eV for predicting no change, but among the metal oxides alone it was hardly better than predicting no change. Barriers for electrons failed the same check (1.6 eV off, no better than no change), and oxynitrides, the interface's own dipole and the other properties are unchecked.", "properties": {"barrier for holes": {"bar": "missed, with an error in a change of 0.63 eV, where 0.5 was allowed and predicting no change gives 1.03", "least_change_taken_as_resolved": "0.65 eV"}}, "failed": {"barrier for electrons": "an error in a change of 1.63 eV, against a bar of 0.50 and 1.60 for predicting no change"}}, "known_limit": "Against 12 measured cases on GaN and SiC, ten of this method's conduction edges were within about 0.8 eV, as often high as low. MgO's was about 3 eV too low, and that of an oxide of Al and Ti 1.5 eV too high. So a change in the barrier for electrons between insulators was no better than predicting none. Where our DFT code holds a lanthanide's 4f shell in the core, it uses pslibrary's PAW files with an added f projector. That projector was set by agreement with VASP, so a repeat in VASP isn't wholly independent.", "caveats": ["The learned potential treated Nd as La. DFT has Nd with its 4f shell in the core, so the edges leave out any 4f levels.", "By our own rule, a cell is partly crystallised if its cations' strongest Bragg peak is over half a perfect crystal's. Glassy ones have 0.15 to 0.4 of it, and some lie between.", "The hybrid's gaps of these glasses can miss those of real films by about 2 eV either way. Silica's is 9.9 eV against a measured 8.9 (Afanas'ev and Stesmans, 2000), and MgO's barriers on GaN are 2.3 eV for holes and 0.1 for electrons, against a measured 1.2 and 2.8 (Supardan and colleagues, 2019)."], "percent_of_stacks_with_a_gap": 100.0, "channel_gap_ev": 3.154, "values": {"electron_barrier_ev": 1.851, "hole_barrier_ev": 0.186, "insulator_gap_ev": 5.191, "density_g_cm3": 5.482, "optical_permittivity": 3.812}, "standard_errors_of_sampling": {"electron_barrier_ev": 0.239, "hole_barrier_ev": 0.218, "insulator_gap_ev": 0.142, "density_g_cm3": 0.075, "optical_permittivity": 0.056}, "partly_crystallised_but_counted_with_the_rest": {"stacks": "0 of 10", "cells_of_the_glass": "0 of 6"}, "definitions": "The barrier for holes is the channel's valence edge less the insulator's, and that for electrons is the insulator's conduction edge less the channel's. By our own rule, the glass's valence edge passes over one filled level for every 20 anions, which in oxides usually puts it 0.2 to 0.7 eV under the highest, and with nitrogen can put it further. Its conduction edge passes over up to as many empty levels that are spread over fewer than ten atoms.", "run_times": ["r²SCAN and HSE06 on the channel's crystal in our DFT code (4 atoms): 11 s on 16 vCPUs (Intel Xeon).", "melt, quench and vibrations of the glass with PET-MAD, 6 runs (106 atoms): 1,444 to 1,921 s each on 4 vCPUs (AMD EPYC).", "r²SCAN relaxation of the glass in our DFT code, 6 runs (106 atoms): 229 to 517 s each on 16 vCPUs (AMD EPYC, Intel Xeon).", "levels of the glass in our DFT code, once with HSE06 and twice with dielectric-dependent PBE0, 6 runs (106 atoms): 232 to 875 s each on 16 vCPUs (AMD EPYC, Intel Xeon).", "melt and quench of the insulator on the channel with PET-MAD, 10 runs (290 atoms): 1,197 to 2,632 s each on 16 vCPUs (AMD EPYC).", "r²SCAN relaxation of the stack in our DFT code, 10 runs (380 atoms): 529 to 1,975 s each on 16 vCPUs (AMD EPYC, Intel Xeon)."]}